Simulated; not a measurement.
{"formula": "CsEuCr2O8", "space_group": "P-3m1", "property": "Bader charges", "method": {"name": "r²SCAN, with Bader's analysis of the density", "program": "our DFT code", "known_error": "In our tests on over 100 crystals, our DFT code's and VASP's mean charges of an element differed by 0.01 e in the median, and by about 0.3 e at most, in perchlorates, where our DFT code's match a calculation with all the electrons."}, "notes": ["Sites are numbered by element in the order of the structure's list, and are given only where an element's atoms differ by 0.05 e or more.", "A Bader charge is not an oxidation state: in a salt it's usually smaller, and in an alloy it also counts how the atoms share the space.", "Our own script averages the atoms' charges, and gives any maximum of the density on a bond between two like atoms of a non-metal or metalloid to those atoms.", "The remaining notes are on the crystal's structure and ground state.", "r²SCAN puts Eu's filled 4f levels too high, which narrows the gap of a compound of divalent Eu or closes it, and its volume can be 5% too small. It also binds trivalent Eu too weakly, by about 0.6 eV for each Eu atom beyond its usual error, in our test against measurement.", "Beside the open 4f shell of trivalent Ce, Eu or Yb, the gap in r²SCAN usually opens at the 4f levels, and was 4 to 8 times too narrow in our tests on five oxides.", "r²SCAN can choose the wrong magnetic order, or give one to a crystal that really has none."], "caution": "The crystal's structure or ground state is in some doubt; see the notes after the results.", "structure": {"cell": {"a": 5.829, "c": 8.259}, "sites": [["Cs", "1a", 0, 0, 0], ["Eu", "1b", 0, 0, 0.5], ["Cr", "2d", "1/3", "2/3", 0.2635], ["O", "2d", "1/3", "2/3", 0.0702], ["O", "6i", 0.1786, 0.8214, 0.3287]], "relaxed_in": "r²SCAN", "starting_structure": "a guess, made by putting other elements into another crystal's structure, and relaxing or resizing it with learned potentials"}, "values": {"mean_charges_e": {"Cs": 0.93, "Eu": 2.22, "Cr": 2.21, "O": -0.95}, "charges_of_unlike_sites_e": {"O1": -0.8, "O2": -0.99}, "mean_basin_volumes_Å3": {"Cs": 36.3, "Eu": 15.8, "Cr": 7.4, "O": 19.0}}, "ground_state": {"method": "r²SCAN", "program": "our DFT code", "energy_above_hull_meV_per_atom": 0, "magnetic_order": "ferromagnetic", "kind_of_order_is_decided_in_this_method": false}, "notes_on_the_results": {"notes": ["The basins leave out 10% of the cell, where the density is under 0.001 electrons per bohr³.", "The remaining notes are on the crystal's structure and ground state.", "Its Eu has a moment of about 6 μB, which marks it as trivalent, or nearly so. The real trivalent ion has no moment in its ground state, since its orbital moment, which is left out here, cancels its spin. r²SCAN also puts its one empty majority-spin 4f level at or just above the Fermi level, which closes any real gap or makes it far too narrow.", "The magnetic order is undecided, since the lowest states are too close to rank with confidence."]}, "run_times": {"this_property": ["Our DFT code, r²SCAN single point with Bader charges (12 atoms, 288 k-points, spin-polarised): 32 s on 16 vCPUs (Intel Xeon)."]}}